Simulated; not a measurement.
{"material": "Ca in Au", "family": "solutes and stacking faults in silver and gold", "design": {"metal": "Au", "solute": "Ca"}, "subject": "A solute's effect on the intrinsic stacking fault of an fcc metal", "method": "The DFT code: r²SCAN with PAW at 420 eV and Gaussian smearing of 0.2 eV, extrapolated to none. Periodic stacks of six close-packed layers of four atoms, with and without an intrinsic fault, have their atoms relaxed in a fixed cell, on a mesh of 15×15×5 k-points, or 17×17×6 in Cu. A solute's volume comes from the stress in a cube of 108 atoms, which the learned potential PET-OMat relaxes first. It has 6×6×6 k-points, or 3×3×3 where a solute off centre leaves too little symmetry, which moved three solutes' volumes by 0.3 to 0.8 Å³. Solutes from Ti to Co, Nb to Ru and Ta to Os are given a starting spin. If PET-OMat finds that a rattle lowers any stack with the solute, all four start from its rattled minima. Those stacks, and the ones with spin in Ag or Au, have 11×11×4 k-points, or 13×13×5 in Cu.", "check_against_measurements": {"summary": "Six pure metals' faults were compared with the medians of electron microscopy's values (among them Cockayne 1971, Stobbs 1971, Jenkins 1972, Carter 1977, Mills 1989 and Balk 2001), and the ratio between two of them was about 30% off. Five solutes' slopes were 1.6 mJ/m² off for each at.%, against 2.7 for predicting no change: Sn in Ag (Ruff 1967), and in Cu, where ours were all steeper, Al (Carter 1977 and others), Mn (Phil. Mag. A 56, 161, 1987), Zn (Howie 1961) and Ge (J. Phys. Soc. Japan 18 Suppl. II, 118, 1963), the last two being single alloys of 8 to 10 at.% that we set against other studies' pure Cu. A sixth, Mg in Al (Kritzinger 1967), whose measured change is within its own error, was missed by 36. Those slopes took the pure metal as the zero. After tests in thicker stacks the third layer replaced it, and the same five are then 0.95 mJ/m² off, which is no fresh test. Differences between solutes were tested only within Cu, while nothing checks a solute in Au or the added volume.", "properties": {"slope of the stacking-fault energy": {"bar": "missed, with an error of 1.6 mJ/m² on five solutes in Cu and Ag, which is just at the bar and beats the 2.7 of predicting no change, though counting an imprecise measurement in Al would make both about 15, and the slope's zero has since been changed", "least_change_taken_as_resolved": "2.4 mJ/m² per at.%"}}}, "limits": "All is at 0 K. The solute takes the place of a metal atom and lies at random, so it doesn't gather at the fault, and whether it would dissolve or precipitate isn't tested. Each solute has six images of itself two bond lengths away in its layer, with their spins parallel. The third layer is the slope's zero, which leaves out whatever the solute does from afar, as by swelling the lattice. For six solutes in Cu, five of them picked since their third layer lay far from the pure metal's value, stacks of twelve layers gave slopes within 1.0 mJ/m² of these with their own farthest layer as the zero, and within 2.6 with the pure metal as the zero. All four slopes that were checked in Cu were 0.4 to 1.2 mJ/m² too negative, so the sign of a slope smaller than that is unsure. A solute with spin starts from one state in each cell, and no lower one is sought. In the DFT code, another start lowered the unrelaxed stack with the solute beside the fault by 0.04 to 0.06 eV for Ti in Ag, by 0.02 for V in Au, and by under 0.01 for six other pairs. There 0.01 eV is 0.4 mJ/m² in the slope, so the sign of Ti's in Ag is unsure.", "values": [{"property": "volume that one dissolved atom adds", "value": 7.262, "unit": "Å³"}, {"property": "stacking-fault energy of the pure metal", "value": 32.428, "unit": "mJ/m²"}, {"property": "slope of the stacking-fault energy", "value": -2.31, "unit": "mJ/m² per at.%"}], "report": "Au is fcc here, with a = 4.124 Å and a bulk modulus of 153 GPa.\nIn the grain, Ca (in place of one Au, 12 neighbours at 2.97 Å and the next at 4.10) changes the volume by +7.26 Å³, or +41% of one Au atom's. The learned potential PET-OMat relaxed that cell, and r²SCAN's forces on it were too small to ask for a further step.\nAt 0 K, the intrinsic stacking fault of pure Au costs 32.4 mJ/m². With Ca as a quarter of the first, second or third layer from the fault, it costs 15.4, 25.5 or 34.9. In so thin a stack the solute's images can shift all three alike, so the third is taken as the zero. A random solution has the first two's differences from it on both sides of the fault, so each at.% changes the fault's energy by -2.31 mJ/m².", "cells": [{"cell": "clean grain", "dft_version": "0.2.0", "k_mesh": [6, 6, 6], "energy_eV": -1421658.4147126144, "stress_GPa": [[-0.0061, 0.0, 0.0], [0.0, -0.0061, 0.0], [0.0, 0.0, -0.0061]], "total_site_moment_bohr_magnetons": 0.0, "start_made_by": "the ideal lattice", "start_angstrom": {"symbols": ["Au", "Au", "Au", "Au", "Au", "Au", "Au", "Au", "Au", "Au", "Au", "Au", "Au", "Au", "Au", "Au", "Au", "Au", "Au", "Au", "Au", "Au", "Au", "Au", "Au", "Au", "Au", "Au", "Au", "Au", "Au", "Au", "Au", "Au", "Au", "Au", "Au", "Au", "Au", "Au", "Au", "Au", "Au", "Au", "Au", "Au", "Au", "Au", "Au", "Au", "Au", "Au", "Au", "Au", "Au", "Au", "Au", "Au", "Au", "Au", "Au", "Au", "Au", "Au", "Au", "Au", "Au", "Au", "Au", "Au", "Au", "Au", "Au", "Au", "Au", "Au", "Au", "Au", "Au", "Au", "Au", "Au", "Au", "Au", "Au", "Au", "Au", "Au", "Au", "Au", "Au", "Au", "Au", "Au", "Au", "Au", "Au", "Au", "Au", "Au", "Au", "Au", "Au", "Au", "Au", "Au", "Au", "Au"], "cell": [[12.3729, 0.0, 0.0], [0.0, 12.3729, 0.0], [0.0, 0.0, 12.3729]], "positions": [[0.0, 0.0, 0.0], [0.0, 2.06215, 2.06215], [2.06215, 0.0, 2.06215], [2.06215, 2.06215, 0.0], [0.0, 0.0, 4.1243], [0.0, 2.06215, 6.18645], [2.06215, 0.0, 6.18645], [2.06215, 2.06215, 4.1243], [0.0, 0.0, 8.2486], [0.0, 2.06215, 10.31075], [2.06215, 0.0, 10.31075], [2.06215, 2.06215, 8.2486], [0.0, 4.1243, 0.0], [0.0, 6.18645, 2.06215], [2.06215, 4.1243, 2.06215], [2.06215, 6.18645, 0.0], [0.0, 4.1243, 4.1243], [0.0, 6.18645, 6.18645], [2.06215, 4.1243, 6.18645], [2.06215, 6.18645, 4.1243], [0.0, 4.1243, 8.2486], [0.0, 6.18645, 10.31075], [2.06215, 4.1243, 10.31075], [2.06215, 6.18645, 8.2486], [0.0, 8.2486, 0.0], [0.0, 10.31075, 2.06215], [2.06215, 8.2486, 2.06215], [2.06215, 10.31075, 0.0], [0.0, 8.2486, 4.1243], [0.0, 10.31075, 6.18645], [2.06215, 8.2486, 6.18645], [2.06215, 10.31075, 4.1243], [0.0, 8.2486, 8.2486], [0.0, 10.31075, 10.31075], [2.06215, 8.2486, 10.31075], [2.06215, 10.31075, 8.2486], [4.1243, 0.0, 0.0], [4.1243, 2.06215, 2.06215], [6.18645, 0.0, 2.06215], [6.18645, 2.06215, 0.0], [4.1243, 0.0, 4.1243], [4.1243, 2.06215, 6.18645], [6.18645, 0.0, 6.18645], [6.18645, 2.06215, 4.1243], [4.1243, 0.0, 8.2486], [4.1243, 2.06215, 10.31075], [6.18645, 0.0, 10.31075], [6.18645, 2.06215, 8.2486], [4.1243, 4.1243, 0.0], [4.1243, 6.18645, 2.06215], [6.18645, 4.1243, 2.06215], [6.18645, 6.18645, 0.0], [4.1243, 4.1243, 4.1243], [4.1243, 6.18645, 6.18645], [6.18645, 4.1243, 6.18645], [6.18645, 6.18645, 4.1243], [4.1243, 4.1243, 8.2486], [4.1243, 6.18645, 10.31075], [6.18645, 4.1243, 10.31075], [6.18645, 6.18645, 8.2486], [4.1243, 8.2486, 0.0], [4.1243, 10.31075, 2.06215], [6.18645, 8.2486, 2.06215], [6.18645, 10.31075, 0.0], [4.1243, 8.2486, 4.1243], [4.1243, 10.31075, 6.18645], [6.18645, 8.2486, 6.18645], [6.18645, 10.31075, 4.1243], [4.1243, 8.2486, 8.2486], [4.1243, 10.31075, 10.31075], [6.18645, 8.2486, 10.31075], [6.18645, 10.31075, 8.2486], [8.2486, 0.0, 0.0], [8.2486, 2.06215, 2.06215], [10.31075, 0.0, 2.06215], [10.31075, 2.06215, 0.0], [8.2486, 0.0, 4.1243], [8.2486, 2.06215, 6.18645], [10.31075, 0.0, 6.18645], [10.31075, 2.06215, 4.1243], [8.2486, 0.0, 8.2486], [8.2486, 2.06215, 10.31075], [10.31075, 0.0, 10.31075], [10.31075, 2.06215, 8.2486], [8.2486, 4.1243, 0.0], [8.2486, 6.18645, 2.06215], [10.31075, 4.1243, 2.06215], [10.31075, 6.18645, 0.0], [8.2486, 4.1243, 4.1243], [8.2486, 6.18645, 6.18645], [10.31075, 4.1243, 6.18645], [10.31075, 6.18645, 4.1243], [8.2486, 4.1243, 8.2486], [8.2486, 6.18645, 10.31075], [10.31075, 4.1243, 10.31075], [10.31075, 6.18645, 8.2486], [8.2486, 8.2486, 0.0], [8.2486, 10.31075, 2.06215], [10.31075, 8.2486, 2.06215], [10.31075, 10.31075, 0.0], [8.2486, 8.2486, 4.1243], [8.2486, 10.31075, 6.18645], [10.31075, 8.2486, 6.18645], [10.31075, 10.31075, 4.1243], [8.2486, 8.2486, 8.2486], [8.2486, 10.31075, 10.31075], [10.31075, 8.2486, 10.31075], [10.31075, 10.31075, 8.2486]]}, "relaxed_by_dft_angstrom": {"symbols": ["Au", "Au", "Au", "Au", "Au", "Au", "Au", "Au", "Au", "Au", "Au", "Au", "Au", "Au", "Au", "Au", "Au", "Au", "Au", "Au", "Au", "Au", "Au", "Au", "Au", "Au", "Au", "Au", "Au", "Au", "Au", "Au", "Au", "Au", "Au", "Au", "Au", "Au", "Au", "Au", "Au", "Au", "Au", "Au", "Au", "Au", "Au", "Au", "Au", "Au", "Au", "Au", "Au", "Au", "Au", "Au", "Au", "Au", "Au", "Au", "Au", "Au", "Au", "Au", "Au", "Au", "Au", "Au", "Au", "Au", "Au", "Au", "Au", "Au", "Au", "Au", "Au", "Au", "Au", "Au", "Au", "Au", "Au", "Au", "Au", "Au", "Au", "Au", "Au", "Au", "Au", "Au", "Au", "Au", "Au", "Au", "Au", "Au", "Au", "Au", "Au", "Au", "Au", "Au", "Au", "Au", "Au", "Au"], "cell": [[12.3729, 0.0, 0.0], [0.0, 12.3729, 0.0], [0.0, 0.0, 12.3729]], "positions": [[0.0, 0.0, 0.0], [0.0, 2.06215, 2.06215], [2.06215, 0.0, 2.06215], [2.06215, 2.06215, 0.0], [0.0, 0.0, 4.1243], [0.0, 2.06215, 6.18645], [2.06215, 0.0, 6.18645], [2.06215, 2.06215, 4.1243], [0.0, 0.0, 8.2486], [0.0, 2.06215, 10.31075], [2.06215, 0.0, 10.31075], [2.06215, 2.06215, 8.2486], [0.0, 4.1243, 0.0], [0.0, 6.18645, 2.06215], [2.06215, 4.1243, 2.06215], [2.06215, 6.18645, 0.0], [0.0, 4.1243, 4.1243], [0.0, 6.18645, 6.18645], [2.06215, 4.1243, 6.18645], [2.06215, 6.18645, 4.1243], [0.0, 4.1243, 8.2486], [0.0, 6.18645, 10.31075], [2.06215, 4.1243, 10.31075], [2.06215, 6.18645, 8.2486], [0.0, 8.2486, 0.0], [0.0, 10.31075, 2.06215], [2.06215, 8.2486, 2.06215], [2.06215, 10.31075, 0.0], [0.0, 8.2486, 4.1243], [0.0, 10.31075, 6.18645], [2.06215, 8.2486, 6.18645], [2.06215, 10.31075, 4.1243], [0.0, 8.2486, 8.2486], [0.0, 10.31075, 10.31075], [2.06215, 8.2486, 10.31075], [2.06215, 10.31075, 8.2486], [4.1243, 0.0, 0.0], [4.1243, 2.06215, 2.06215], [6.18645, 0.0, 2.06215], [6.18645, 2.06215, 0.0], [4.1243, 0.0, 4.1243], [4.1243, 2.06215, 6.18645], [6.18645, 0.0, 6.18645], [6.18645, 2.06215, 4.1243], [4.1243, 0.0, 8.2486], [4.1243, 2.06215, 10.31075], [6.18645, 0.0, 10.31075], [6.18645, 2.06215, 8.2486], [4.1243, 4.1243, 0.0], [4.1243, 6.18645, 2.06215], [6.18645, 4.1243, 2.06215], [6.18645, 6.18645, 0.0], [4.1243, 4.1243, 4.1243], [4.1243, 6.18645, 6.18645], [6.18645, 4.1243, 6.18645], [6.18645, 6.18645, 4.1243], [4.1243, 4.1243, 8.2486], [4.1243, 6.18645, 10.31075], [6.18645, 4.1243, 10.31075], [6.18645, 6.18645, 8.2486], [4.1243, 8.2486, 0.0], [4.1243, 10.31075, 2.06215], [6.18645, 8.2486, 2.06215], [6.18645, 10.31075, 0.0], [4.1243, 8.2486, 4.1243], [4.1243, 10.31075, 6.18645], [6.18645, 8.2486, 6.18645], [6.18645, 10.31075, 4.1243], [4.1243, 8.2486, 8.2486], [4.1243, 10.31075, 10.31075], [6.18645, 8.2486, 10.31075], [6.18645, 10.31075, 8.2486], [8.2486, 0.0, 0.0], [8.2486, 2.06215, 2.06215], [10.31075, 0.0, 2.06215], [10.31075, 2.06215, 0.0], [8.2486, 0.0, 4.1243], [8.2486, 2.06215, 6.18645], [10.31075, 0.0, 6.18645], [10.31075, 2.06215, 4.1243], [8.2486, 0.0, 8.2486], [8.2486, 2.06215, 10.31075], [10.31075, 0.0, 10.31075], [10.31075, 2.06215, 8.2486], [8.2486, 4.1243, 0.0], [8.2486, 6.18645, 2.06215], [10.31075, 4.1243, 2.06215], [10.31075, 6.18645, 0.0], [8.2486, 4.1243, 4.1243], [8.2486, 6.18645, 6.18645], [10.31075, 4.1243, 6.18645], [10.31075, 6.18645, 4.1243], [8.2486, 4.1243, 8.2486], [8.2486, 6.18645, 10.31075], [10.31075, 4.1243, 10.31075], [10.31075, 6.18645, 8.2486], [8.2486, 8.2486, 0.0], [8.2486, 10.31075, 2.06215], [10.31075, 8.2486, 2.06215], [10.31075, 10.31075, 0.0], [8.2486, 8.2486, 4.1243], [8.2486, 10.31075, 6.18645], [10.31075, 8.2486, 6.18645], [10.31075, 10.31075, 4.1243], [8.2486, 8.2486, 8.2486], [8.2486, 10.31075, 10.31075], [10.31075, 8.2486, 10.31075], [10.31075, 10.31075, 8.2486]]}}, {"cell": "grain with one Ca", "site": "in place of one Au, 12 neighbours at 2.97 Å and the next at 4.10", "energy_from_the_grain_eV": 0.0, "k_mesh": [6, 6, 6], "energy_eV": -1410318.6281077259, "stress_GPa": [[-0.5919, -0.0, -0.0], [-0.0, -0.5919, -0.0], [-0.0, -0.0, -0.5919]], "total_site_moment_bohr_magnetons": 0.0, "start_made_by": "relaxation in the learned potential PET-OMat", "start_angstrom": {"symbols": ["Ca", "Au", "Au", "Au", "Au", "Au", "Au", "Au", "Au", "Au", "Au", "Au", "Au", "Au", "Au", "Au", "Au", "Au", "Au", "Au", "Au", "Au", "Au", "Au", "Au", "Au", "Au", "Au", "Au", "Au", "Au", "Au", "Au", "Au", "Au", "Au", "Au", "Au", "Au", "Au", "Au", "Au", "Au", "Au", "Au", "Au", "Au", "Au", "Au", "Au", "Au", "Au", "Au", "Au", "Au", "Au", "Au", "Au", "Au", "Au", "Au", "Au", "Au", "Au", "Au", "Au", "Au", "Au", "Au", "Au", "Au", "Au", "Au", "Au", "Au", "Au", "Au", "Au", "Au", "Au", "Au", "Au", "Au", "Au", "Au", "Au", "Au", "Au", "Au", "Au", "Au", "Au", "Au", "Au", "Au", "Au", "Au", "Au", "Au", "Au", "Au", "Au", "Au", "Au", "Au", "Au", "Au", "Au"], "cell": [[12.3729, 0.0, 0.0], [0.0, 12.3729, 0.0], [0.0, 0.0, 12.3729]], "positions": [[0.001141, 0.002503, 0.005775], [0.001141, 2.100261, 2.103533], [2.098899, 0.002503, 2.103533], [2.098899, 2.100261, 0.005775], [0.001141, 0.002503, 4.100776], [0.001141, 2.054217, 6.192225], [2.052855, 0.002503, 6.192225], [2.070088, 2.07145, 4.140458], [0.001141, 0.002503, 8.283674], [0.001141, 2.100261, 10.280917], [2.098899, 0.002503, 10.280917], [2.070088, 2.07145, 8.243992], [0.001141, 4.097504, 0.005775], [0.001141, 6.188953, 2.057489], [2.070088, 4.137186, 2.074722], [2.052855, 6.188953, 0.005775], [0.001141, 4.153886, 4.157158], [0.001141, 6.188953, 6.192225], [2.068261, 4.127462, 6.192225], [2.068261, 6.188953, 4.130734], [0.001141, 4.153886, 8.227292], [0.001141, 6.188953, 10.326961], [2.070088, 4.137186, 10.309728], [2.068261, 6.188953, 8.253716], [0.001141, 8.280402, 0.005775], [0.001141, 10.277645, 2.103533], [2.070088, 8.24072, 2.074722], [2.098899, 10.277645, 0.005775], [0.001141, 8.22402, 4.157158], [0.001141, 10.323689, 6.192225], [2.068261, 8.250444, 6.192225], [2.070088, 10.306456, 4.140458], [0.001141, 8.22402, 8.227292], [0.001141, 10.277645, 10.280917], [2.070088, 8.24072, 10.309728], [2.070088, 10.306456, 8.243992], [4.096142, 0.002503, 0.005775], [4.135825, 2.07145, 2.074722], [6.187591, 0.002503, 2.057489], [6.187591, 2.054217, 0.005775], [4.152524, 0.002503, 4.157158], [4.1261, 2.069622, 6.192225], [6.187591, 0.002503, 6.192225], [6.187591, 2.069622, 4.130734], [4.152524, 0.002503, 8.227292], [4.135825, 2.07145, 10.309728], [6.187591, 0.002503, 10.326961], [6.187591, 2.069622, 8.253716], [4.152524, 4.153886, 0.005775], [4.1261, 6.188953, 2.072894], [6.187591, 4.127462, 2.072894], [6.187591, 6.188953, 0.005775], [4.128047, 4.129409, 4.132681], [4.127119, 6.188953, 6.192225], [6.187591, 4.128481, 6.192225], [6.187591, 6.188953, 4.131753], [4.128047, 4.129409, 8.251769], [4.1261, 6.188953, 10.311556], [6.187591, 4.127462, 10.311556], [6.187591, 6.188953, 8.252697], [4.152524, 8.22402, 0.005775], [4.135825, 10.306456, 2.074722], [6.187591, 8.250444, 2.072894], [6.187591, 10.323689, 0.005775], [4.128047, 8.248497, 4.132681], [4.1261, 10.308284, 6.192225], [6.187591, 8.249425, 6.192225], [6.187591, 10.308284, 4.130734], [4.128047, 8.248497, 8.251769], [4.135825, 10.306456, 10.309728], [6.187591, 8.250444, 10.311556], [6.187591, 10.308284, 8.253716], [8.279041, 0.002503, 0.005775], [8.239358, 2.07145, 2.074722], [10.276284, 0.002503, 2.103533], [10.276284, 2.100261, 0.005775], [8.222659, 0.002503, 4.157158], [8.249082, 2.069622, 6.192225], [10.322327, 0.002503, 6.192225], [10.305095, 2.07145, 4.140458], [8.222659, 0.002503, 8.227292], [8.239358, 2.07145, 10.309728], [10.276284, 0.002503, 10.280917], [10.305095, 2.07145, 8.243992], [8.222659, 4.153886, 0.005775], [8.249082, 6.188953, 2.072894], [10.305095, 4.137186, 2.074722], [10.322327, 6.188953, 0.005775], [8.247136, 4.129409, 4.132681], [8.248063, 6.188953, 6.192225], [10.306922, 4.127462, 6.192225], [10.306922, 6.188953, 4.130734], [8.247136, 4.129409, 8.251769], [8.249082, 6.188953, 10.311556], [10.305095, 4.137186, 10.309728], [10.306922, 6.188953, 8.253716], [8.222659, 8.22402, 0.005775], [8.239358, 10.306456, 2.074722], [10.305095, 8.24072, 2.074722], [10.276284, 10.277645, 0.005775], [8.247136, 8.248497, 4.132681], [8.249082, 10.308284, 6.192225], [10.306922, 8.250444, 6.192225], [10.305095, 10.306456, 4.140458], [8.247136, 8.248497, 8.251769], [8.239358, 10.306456, 10.309728], [10.305095, 8.24072, 10.309728], [10.305095, 10.306456, 8.243992]]}, "relaxed_by_dft_angstrom": {"symbols": ["Ca", "Au", "Au", "Au", "Au", "Au", "Au", "Au", "Au", "Au", "Au", "Au", "Au", "Au", "Au", "Au", "Au", "Au", "Au", "Au", "Au", "Au", "Au", "Au", "Au", "Au", "Au", "Au", "Au", "Au", "Au", "Au", "Au", "Au", "Au", "Au", "Au", "Au", "Au", "Au", "Au", "Au", "Au", "Au", "Au", "Au", "Au", "Au", "Au", "Au", "Au", "Au", "Au", "Au", "Au", "Au", "Au", "Au", "Au", "Au", "Au", "Au", "Au", "Au", "Au", "Au", "Au", "Au", "Au", "Au", "Au", "Au", "Au", "Au", "Au", "Au", "Au", "Au", "Au", "Au", "Au", "Au", "Au", "Au", "Au", "Au", "Au", "Au", "Au", "Au", "Au", "Au", "Au", "Au", "Au", "Au", "Au", "Au", "Au", "Au", "Au", "Au", "Au", "Au", "Au", "Au", "Au", "Au"], "cell": [[12.3729, 0.0, 0.0], [0.0, 12.3729, 0.0], [0.0, 0.0, 12.3729]], "positions": [[0.001141, 0.002503, 0.005775], [0.001141, 2.100261, 2.103533], [2.098899, 0.002503, 2.103533], [2.098899, 2.100261, 0.005775], [0.001141, 0.002503, 4.100776], [0.001141, 2.054217, 6.192225], [2.052855, 0.002503, 6.192225], [2.070088, 2.07145, 4.140458], [0.001141, 0.002503, 8.283674], [0.001141, 2.100261, 10.280917], [2.098899, 0.002503, 10.280917], [2.070088, 2.07145, 8.243992], [0.001141, 4.097504, 0.005775], [0.001141, 6.188953, 2.057489], [2.070088, 4.137186, 2.074722], [2.052855, 6.188953, 0.005775], [0.001141, 4.153886, 4.157158], [0.001141, 6.188953, 6.192225], [2.06826, 4.127462, 6.192225], [2.06826, 6.188953, 4.130734], [0.001141, 4.153886, 8.227292], [0.001141, 6.188953, 10.326961], [2.070088, 4.137186, 10.309728], [2.06826, 6.188953, 8.253716], [0.001141, 8.280402, 0.005775], [0.001141, 10.277645, 2.103533], [2.070088, 8.24072, 2.074722], [2.098899, 10.277645, 0.005775], [0.001141, 8.22402, 4.157158], [0.001141, 10.323689, 6.192225], [2.06826, 8.250444, 6.192225], [2.070088, 10.306456, 4.140458], [0.001141, 8.22402, 8.227292], [0.001141, 10.277645, 10.280917], [2.070088, 8.24072, 10.309728], [2.070088, 10.306456, 8.243992], [4.096142, 0.002503, 0.005775], [4.135824, 2.07145, 2.074722], [6.187591, 0.002503, 2.057489], [6.187591, 2.054217, 0.005775], [4.152524, 0.002503, 4.157158], [4.1261, 2.069622, 6.192225], [6.187591, 0.002503, 6.192225], [6.187591, 2.069622, 4.130734], [4.152524, 0.002503, 8.227292], [4.135824, 2.07145, 10.309728], [6.187591, 0.002503, 10.326961], [6.187591, 2.069622, 8.253716], [4.152524, 4.153886, 0.005775], [4.1261, 6.188953, 2.072894], [6.187591, 4.127462, 2.072894], [6.187591, 6.188953, 0.005775], [4.128047, 4.129409, 4.132681], [4.127119, 6.188953, 6.192225], [6.187591, 4.128481, 6.192225], [6.187591, 6.188953, 4.131753], [4.128047, 4.129409, 8.251769], [4.1261, 6.188953, 10.311556], [6.187591, 4.127462, 10.311556], [6.187591, 6.188953, 8.252697], [4.152524, 8.22402, 0.005775], [4.135824, 10.306456, 2.074722], [6.187591, 8.250444, 2.072894], [6.187591, 10.323689, 0.005775], [4.128047, 8.248497, 4.132681], [4.1261, 10.308284, 6.192225], [6.187591, 8.249425, 6.192225], [6.187591, 10.308284, 4.130734], [4.128047, 8.248497, 8.251769], [4.135824, 10.306456, 10.309728], [6.187591, 8.250444, 10.311556], [6.187591, 10.308284, 8.253716], [8.27904, 0.002503, 0.005775], [8.239358, 2.07145, 2.074722], [10.276283, 0.002503, 2.103533], [10.276283, 2.100261, 0.005775], [8.222658, 0.002503, 4.157158], [8.249082, 2.069622, 6.192225], [10.322327, 0.002503, 6.192225], [10.305094, 2.07145, 4.140458], [8.222658, 0.002503, 8.227292], [8.239358, 2.07145, 10.309728], [10.276283, 0.002503, 10.280917], [10.305094, 2.07145, 8.243992], [8.222658, 4.153886, 0.005775], [8.249082, 6.188953, 2.072894], [10.305094, 4.137186, 2.074722], [10.322327, 6.188953, 0.005775], [8.247135, 4.129409, 4.132681], [8.248063, 6.188953, 6.192225], [10.306922, 4.127462, 6.192225], [10.306922, 6.188953, 4.130734], [8.247135, 4.129409, 8.251769], [8.249082, 6.188953, 10.311556], [10.305094, 4.137186, 10.309728], [10.306922, 6.188953, 8.253716], [8.222658, 8.22402, 0.005775], [8.239358, 10.306456, 2.074722], [10.305094, 8.24072, 2.074722], [10.276283, 10.277645, 0.005775], [8.247135, 8.248497, 4.132681], [8.249082, 10.308284, 6.192225], [10.306922, 8.250444, 6.192225], [10.305094, 10.306456, 4.140458], [8.247135, 8.248497, 8.251769], [8.239358, 10.306456, 10.309728], [10.305094, 8.24072, 10.309728], [10.305094, 10.306456, 8.243992]]}}, {"cell": "close-packed stack, pure, with no fault", "dft_version": "0.2.0", "k_mesh": [15, 15, 5], "energy_eV": -315924.10330173257, "stress_GPa": [[-0.015, 0.0, -0.0], [0.0, -0.015, -0.0], [-0.0, -0.0, -0.097]], "total_site_moment_bohr_magnetons": 0.0, "start_made_by": "the ideal lattice", "start_angstrom": {"symbols": ["Au", "Au", "Au", "Au", "Au", "Au", "Au", "Au", "Au", "Au", "Au", "Au", "Au", "Au", "Au", "Au", "Au", "Au", "Au", "Au", "Au", "Au", "Au", "Au"], "cell": [[5.832217, -0.0, -0.0], [2.916108, 5.050848, -0.0], [0.0, -0.0, 14.285955]], "positions": [[0.0, 0.0, 0.0], [1.458054, 2.525424, -0.0], [2.916108, -0.0, -0.0], [4.374163, 2.525424, -0.0], [1.458054, 0.841808, 2.380993], [2.916108, 3.367232, 2.380993], [4.374163, 0.841808, 2.380993], [5.832217, 3.367232, 2.380993], [2.916108, 1.683616, 4.761985], [4.374163, 4.20904, 4.761985], [5.832217, 1.683616, 4.761985], [7.290271, 4.20904, 4.761985], [4.374163, 2.525424, 7.142978], [2.916108, -0.0, 7.142978], [1.458054, 2.525424, 7.142978], [-0.0, -0.0, 7.142978], [5.832217, 3.367232, 9.52397], [4.374163, 0.841808, 9.52397], [2.916108, 3.367232, 9.52397], [1.458054, 0.841808, 9.52397], [7.290271, 4.20904, 11.904963], [5.832217, 1.683616, 11.904963], [4.374163, 4.20904, 11.904963], [2.916108, 1.683616, 11.904963]]}, "relaxed_by_dft_angstrom": {"symbols": ["Au", "Au", "Au", "Au", "Au", "Au", "Au", "Au", "Au", "Au", "Au", "Au", "Au", "Au", "Au", "Au", "Au", "Au", "Au", "Au", "Au", "Au", "Au", "Au"], "cell": [[5.832217, 0.0, 0.0], [2.916108, 5.050848, 0.0], [0.0, 0.0, 14.285955]], "positions": [[0.0, 0.0, 0.0], [1.458054, 2.525424, 0.0], [2.916109, 0.0, 0.0], [4.374163, 2.525424, 0.0], [1.458054, 0.841808, 2.380993], [2.916108, 3.367232, 2.380993], [4.374163, 0.841808, 2.380993], [5.832217, 3.367232, 2.380993], [2.916108, 1.683616, 4.761985], [4.374162, 4.20904, 4.761985], [5.832217, 1.683616, 4.761985], [7.290271, 4.20904, 4.761985], [4.374163, 2.525424, 7.142978], [2.916109, 0.0, 7.142978], [1.458054, 2.525424, 7.142978], [0.0, 0.0, 7.142978], [5.832217, 3.367232, 9.52397], [4.374163, 0.841808, 9.52397], [2.916108, 3.367232, 9.52397], [1.458054, 0.841808, 9.52397], [7.290271, 4.20904, 11.904963], [5.832217, 1.683616, 11.904963], [4.374162, 4.20904, 11.904963], [2.916108, 1.683616, 11.904963]]}}, {"cell": "close-packed stack, pure, with a fault", "dft_version": "0.2.0", "k_mesh": [15, 15, 5], "energy_eV": -315924.04367956345, "stress_GPa": [[0.1428, 0.0055, 0.0061], [0.0055, 0.1492, -0.0035], [0.0061, -0.0035, -0.6227]], "total_site_moment_bohr_magnetons": 0.0, "start_made_by": "the ideal lattice", "start_angstrom": {"symbols": ["Au", "Au", "Au", "Au", "Au", "Au", "Au", "Au", "Au", "Au", "Au", "Au", "Au", "Au", "Au", "Au", "Au", "Au", "Au", "Au", "Au", "Au", "Au", "Au"], "cell": [[5.832217, -0.0, -0.0], [2.916108, 5.050848, -0.0], [-1.458054, 0.841808, 14.285955]], "positions": [[0.0, 0.0, 0.0], [1.458054, 2.525424, -0.0], [2.916108, -0.0, -0.0], [4.374163, 2.525424, -0.0], [1.458054, 0.841808, 2.380993], [2.916108, 3.367232, 2.380993], [4.374163, 0.841808, 2.380993], [5.832217, 3.367232, 2.380993], [2.916108, 1.683616, 4.761985], [4.374163, 4.20904, 4.761985], [5.832217, 1.683616, 4.761985], [7.290271, 4.20904, 4.761985], [4.374163, 2.525424, 7.142978], [5.832217, 5.050848, 7.142978], [1.458054, 2.525424, 7.142978], [2.916108, 5.050848, 7.142978], [5.832217, 3.367232, 9.52397], [4.374163, 0.841808, 9.52397], [2.916108, 3.367232, 9.52397], [1.458054, 0.841808, 9.52397], [1.458054, 4.20904, 11.904963], [0.0, 1.683616, 11.904963], [4.374163, 4.20904, 11.904963], [2.916108, 1.683616, 11.904963]]}, "relaxed_by_dft_angstrom": {"symbols": ["Au", "Au", "Au", "Au", "Au", "Au", "Au", "Au", "Au", "Au", "Au", "Au", "Au", "Au", "Au", "Au", "Au", "Au", "Au", "Au", "Au", "Au", "Au", "Au"], "cell": [[5.832217, 0.0, 0.0], [2.916108, 5.050848, 0.0], [-1.458054, 0.841808, 14.285955]], "positions": [[-7.6e-05, 4.4e-05, 0.008715], [1.457978, 2.525468, 0.008715], [2.916033, 4.4e-05, 0.008715], [4.374087, 2.525468, 0.008715], [1.45807, 0.841799, 2.394103], [2.916124, 3.367223, 2.394103], [4.374178, 0.841799, 2.394103], [5.832232, 3.367223, 2.394103], [2.916099, 1.683621, 4.766628], [4.374153, 4.209045, 4.766628], [5.832208, 1.683621, 4.766628], [7.290262, 4.209045, 4.766628], [4.374172, 2.525419, 7.138335], [5.832226, 5.050843, 7.138335], [1.458063, 2.525419, 7.138335], [2.916117, 5.050843, 7.138335], [5.832201, 3.367241, 9.51086], [4.374147, 0.841817, 9.51086], [2.916093, 3.367241, 9.51086], [1.458039, 0.841817, 9.51086], [1.45813, 4.208996, 11.896248], [7.6e-05, 1.683572, 11.896248], [4.374238, 4.208996, 11.896248], [2.916184, 1.683572, 11.896248]]}}, {"cell": "close-packed stack, one Ca, with no fault", "k_mesh": [15, 15, 5], "energy_eV": -304584.21566984727, "stress_GPa": [[0.176, 0.0, 0.0], [0.0, 0.176, 0.0], [0.0, 0.0, -0.1024]], "total_site_moment_bohr_magnetons": 0.0, "start_made_by": "the ideal lattice", "start_angstrom": {"symbols": ["Ca", "Au", "Au", "Au", "Au", "Au", "Au", "Au", "Au", "Au", "Au", "Au", "Au", "Au", "Au", "Au", "Au", "Au", "Au", "Au", "Au", "Au", "Au", "Au"], "cell": [[5.866158, 0.0, -0.0], [2.933079, 5.080242, -0.0], [0.0, 0.0, 14.369093]], "positions": [[0.0, 0.0, 0.0], [1.466539, 2.540121, -0.0], [2.933079, 0.0, -0.0], [4.399618, 2.540121, -0.0], [1.466539, 0.846707, 2.394849], [2.933079, 3.386828, 2.394849], [4.399618, 0.846707, 2.394849], [5.866158, 3.386828, 2.394849], [2.933079, 1.693414, 4.789698], [4.399618, 4.233535, 4.789698], [5.866158, 1.693414, 4.789698], [7.332697, 4.233535, 4.789698], [4.399618, 2.540121, 7.184547], [2.933079, 0.0, 7.184547], [1.466539, 2.540121, 7.184547], [0.0, 0.0, 7.184547], [5.866158, 3.386828, 9.579396], [4.399618, 0.846707, 9.579396], [2.933079, 3.386828, 9.579396], [1.466539, 0.846707, 9.579396], [7.332697, 4.233535, 11.974245], [5.866158, 1.693414, 11.974245], [4.399618, 4.233535, 11.974245], [2.933079, 1.693414, 11.974245]]}, "relaxed_by_dft_angstrom": {"symbols": ["Ca", "Au", "Au", "Au", "Au", "Au", "Au", "Au", "Au", "Au", "Au", "Au", "Au", "Au", "Au", "Au", "Au", "Au", "Au", "Au", "Au", "Au", "Au", "Au"], "cell": [[5.866158, 0.0, 0.0], [2.933079, 5.080242, 0.0], [0.0, 0.0, 14.369093]], "positions": [[-0.0, -0.0, 0.0], [1.466539, 2.540121, 0.0], [2.933079, -0.0, 0.0], [4.399618, 2.540121, 0.0], [1.478289, 0.853491, 2.455317], [2.933079, 3.37326, 2.455317], [4.387868, 0.853491, 2.455317], [5.866158, 3.386828, 2.369632], [2.933079, 1.693414, 4.869384], [4.405585, 4.23009, 4.8044], [5.866158, 1.700304, 4.8044], [7.32673, 4.23009, 4.8044], [4.399618, 2.540121, 7.184547], [2.933079, -0.0, 7.184547], [1.466539, 2.540121, 7.184547], [-0.0, -0.0, 7.184547], [5.866158, 3.386828, 9.49971], [4.393651, 0.850152, 9.564694], [2.933079, 3.379938, 9.564694], [1.472506, 0.850152, 9.564694], [7.320947, 4.226751, 11.913777], [5.866158, 1.706982, 11.913777], [4.411368, 4.226751, 11.913777], [2.933079, 1.693414, 11.999461]]}}, {"cell": "close-packed stack, one Ca in layer 1 from a fault", "k_mesh": [15, 15, 5], "energy_eV": -304584.1871025655, "stress_GPa": [[0.2179, 0.0216, 0.0309], [0.0216, 0.2428, -0.0178], [0.0309, -0.0178, -0.3912]], "total_site_moment_bohr_magnetons": 0.0, "start_made_by": "the ideal lattice", "start_angstrom": {"symbols": ["Ca", "Au", "Au", "Au", "Au", "Au", "Au", "Au", "Au", "Au", "Au", "Au", "Au", "Au", "Au", "Au", "Au", "Au", "Au", "Au", "Au", "Au", "Au", "Au"], "cell": [[5.866158, 0.0, -0.0], [2.933079, 5.080242, -0.0], [-1.466539, 0.846707, 14.369093]], "positions": [[0.0, 0.0, 0.0], [1.466539, 2.540121, -0.0], [2.933079, 0.0, -0.0], [4.399618, 2.540121, -0.0], [1.466539, 0.846707, 2.394849], [2.933079, 3.386828, 2.394849], [4.399618, 0.846707, 2.394849], [5.866158, 3.386828, 2.394849], [2.933079, 1.693414, 4.789698], [4.399618, 4.233535, 4.789698], [5.866158, 1.693414, 4.789698], [7.332697, 4.233535, 4.789698], [4.399618, 2.540121, 7.184547], [5.866158, 5.080242, 7.184547], [1.466539, 2.540121, 7.184547], [2.933079, 5.080242, 7.184547], [5.866158, 3.386828, 9.579396], [4.399618, 0.846707, 9.579396], [2.933079, 3.386828, 9.579396], [1.466539, 0.846707, 9.579396], [1.466539, 4.233535, 11.974245], [0.0, 1.693414, 11.974245], [4.399618, 4.233535, 11.974245], [2.933079, 1.693414, 11.974245]]}, "relaxed_by_dft_angstrom": {"symbols": ["Ca", "Au", "Au", "Au", "Au", "Au", "Au", "Au", "Au", "Au", "Au", "Au", "Au", "Au", "Au", "Au", "Au", "Au", "Au", "Au", "Au", "Au", "Au", "Au"], "cell": [[5.866158, 0.0, 0.0], [2.933079, 5.080242, 0.0], [-1.466539, 0.846707, 14.369093]], "positions": [[-0.002046, 0.001181, -0.001522], [1.481258, 2.531623, 0.007221], [2.931672, 0.017966, 0.007993], [4.383355, 2.532356, 0.007993], [1.479078, 0.850747, 2.465577], [2.935849, 3.373949, 2.465577], [4.39076, 0.851821, 2.467791], [5.867262, 3.38619, 2.362227], [2.931673, 1.694226, 4.882445], [4.408454, 4.228434, 4.807884], [5.868376, 1.704733, 4.80153], [7.324004, 4.225955, 4.80153], [4.408657, 2.541434, 7.186098], [5.86954, 5.071758, 7.186098], [1.457836, 2.545146, 7.197253], [2.929162, 5.082503, 7.161307], [5.854707, 3.393439, 9.548632], [4.399186, 0.846957, 9.549672], [2.941584, 3.394676, 9.532297], [1.463995, 0.835418, 9.532297], [1.468991, 4.220121, 11.90956], [0.012843, 1.697998, 11.90956], [4.400039, 4.233292, 11.994141], [2.919971, 1.700982, 11.907779]]}}, {"cell": "close-packed stack, one Ca in layer 2 from a fault", "k_mesh": [15, 15, 5], "energy_eV": -304584.1682200801, "stress_GPa": [[0.2962, 0.0183, 0.0155], [0.0183, 0.3173, -0.009], [0.0155, -0.009, -0.4364]], "total_site_moment_bohr_magnetons": 0.0, "start_made_by": "the ideal lattice", "start_angstrom": {"symbols": ["Au", "Au", "Au", "Au", "Ca", "Au", "Au", "Au", "Au", "Au", "Au", "Au", "Au", "Au", "Au", "Au", "Au", "Au", "Au", "Au", "Au", "Au", "Au", "Au"], "cell": [[5.866158, 0.0, -0.0], [2.933079, 5.080242, -0.0], [-1.466539, 0.846707, 14.369093]], "positions": [[0.0, 0.0, 0.0], [1.466539, 2.540121, -0.0], [2.933079, 0.0, -0.0], [4.399618, 2.540121, -0.0], [1.466539, 0.846707, 2.394849], [2.933079, 3.386828, 2.394849], [4.399618, 0.846707, 2.394849], [5.866158, 3.386828, 2.394849], [2.933079, 1.693414, 4.789698], [4.399618, 4.233535, 4.789698], [5.866158, 1.693414, 4.789698], [7.332697, 4.233535, 4.789698], [4.399618, 2.540121, 7.184547], [5.866158, 5.080242, 7.184547], [1.466539, 2.540121, 7.184547], [2.933079, 5.080242, 7.184547], [5.866158, 3.386828, 9.579396], [4.399618, 0.846707, 9.579396], [2.933079, 3.386828, 9.579396], [1.466539, 0.846707, 9.579396], [1.466539, 4.233535, 11.974245], [0.0, 1.693414, 11.974245], [4.399618, 4.233535, 11.974245], [2.933079, 1.693414, 11.974245]]}, "relaxed_by_dft_angstrom": {"symbols": ["Au", "Au", "Au", "Au", "Ca", "Au", "Au", "Au", "Au", "Au", "Au", "Au", "Au", "Au", "Au", "Au", "Au", "Au", "Au", "Au", "Au", "Au", "Au", "Au"], "cell": [[5.866158, 0.0, 0.0], [2.933079, 5.080242, 0.0], [-1.466539, 0.846707, 14.369093]], "positions": [[-0.016995, -0.005478, -0.044033], [1.462786, 2.557577, -0.044033], [2.943907, -0.006252, -0.049306], [4.398549, 2.540738, 0.014856], [1.467468, 0.846171, 2.397034], [2.935415, 3.385479, 2.406518], [4.400054, 0.848882, 2.404557], [5.864491, 3.385363, 2.404557], [2.947204, 1.698306, 4.850586], [4.402444, 4.218856, 4.850586], [5.85514, 1.699775, 4.84975], [7.332397, 4.233708, 4.769863], [4.40118, 2.539219, 7.26733], [5.87202, 5.076858, 7.201999], [1.467119, 2.547353, 7.18856], [2.927106, 5.076124, 7.18856], [5.875093, 3.387806, 9.578254], [4.403239, 0.83848, 9.578254], [2.92412, 3.392, 9.565765], [1.462489, 0.849046, 9.557425], [1.475978, 4.228086, 11.944486], [-0.000336, 1.693608, 11.952349], [4.392535, 4.229764, 11.928512], [2.932803, 1.701434, 11.928512]]}}, {"cell": "close-packed stack, one Ca in layer 3 from a fault", "k_mesh": [15, 15, 5], "energy_eV": -304584.15080896864, "stress_GPa": [[0.3295, 0.0159, 0.0099], [0.0159, 0.3479, -0.0057], [0.0099, -0.0057, -0.551]], "total_site_moment_bohr_magnetons": 0.0, "start_made_by": "the ideal lattice", "start_angstrom": {"symbols": ["Au", "Au", "Au", "Au", "Au", "Au", "Au", "Au", "Ca", "Au", "Au", "Au", "Au", "Au", "Au", "Au", "Au", "Au", "Au", "Au", "Au", "Au", "Au", "Au"], "cell": [[5.866158, 0.0, -0.0], [2.933079, 5.080242, -0.0], [-1.466539, 0.846707, 14.369093]], "positions": [[0.0, 0.0, 0.0], [1.466539, 2.540121, -0.0], [2.933079, 0.0, -0.0], [4.399618, 2.540121, -0.0], [1.466539, 0.846707, 2.394849], [2.933079, 3.386828, 2.394849], [4.399618, 0.846707, 2.394849], [5.866158, 3.386828, 2.394849], [2.933079, 1.693414, 4.789698], [4.399618, 4.233535, 4.789698], [5.866158, 1.693414, 4.789698], [7.332697, 4.233535, 4.789698], [4.399618, 2.540121, 7.184547], [5.866158, 5.080242, 7.184547], [1.466539, 2.540121, 7.184547], [2.933079, 5.080242, 7.184547], [5.866158, 3.386828, 9.579396], [4.399618, 0.846707, 9.579396], [2.933079, 3.386828, 9.579396], [1.466539, 0.846707, 9.579396], [1.466539, 4.233535, 11.974245], [0.0, 1.693414, 11.974245], [4.399618, 4.233535, 11.974245], [2.933079, 1.693414, 11.974245]]}, "relaxed_by_dft_angstrom": {"symbols": ["Au", "Au", "Au", "Au", "Au", "Au", "Au", "Au", "Ca", "Au", "Au", "Au", "Au", "Au", "Au", "Au", "Au", "Au", "Au", "Au", "Au", "Au", "Au", "Au"], "cell": [[5.866158, 0.0, 0.0], [2.933079, 5.080242, 0.0], [-1.466539, 0.846707, 14.369093]], "positions": [[-0.004126, 0.002382, -0.080939], [1.463644, 2.541792, -0.007261], [2.933429, -0.004385, 0.000641], [4.40359, 2.54201, 0.000641], [1.451101, 0.840321, 2.348288], [2.93089, 3.403391, 2.348288], [4.411251, 0.839991, 2.348611], [5.866503, 3.386628, 2.430216], [2.93076, 1.694753, 4.791065], [4.398099, 4.234412, 4.792715], [5.863913, 1.693935, 4.794678], [7.331124, 4.235218, 4.794678], [4.412888, 2.546558, 7.238279], [5.867218, 5.065531, 7.238279], [1.453395, 2.54771, 7.238698], [2.932579, 5.08053, 7.15897], [5.862957, 3.388676, 9.654283], [4.405666, 0.843215, 9.584405], [2.935339, 3.395151, 9.576192], [1.460461, 0.840588, 9.576192], [1.479011, 4.225474, 11.965629], [0.013217, 1.686644, 11.965629], [4.395561, 4.235878, 11.986245], [2.927735, 1.6965, 11.946517]]}}], "run_times": ["r²SCAN equation of state in the DFT code (1 atoms): 14 s on 16 vCPUs (Intel Xeon).", "vibrations with the learned potential PET-OMat (108 atoms): 68 s on 16 vCPUs (Intel Xeon).", "search for sites, and vibrations, with the learned potential PET-OMat (108 atoms): 107 s on 16 vCPUs (Intel Xeon).", "r²SCAN relaxation, 4 runs (24 to 108 atoms): 36 to 185 s each on 16 vCPUs (AMD EPYC, Intel Xeon).", "r²SCAN relaxation, 4 runs (24 atoms): 57 to 646 s each on 60 vCPUs (AMD EPYC, Intel Xeon).", "search for states of lower symmetry with the learned potential PET-OMat (24 atoms): 21 s on 16 vCPUs (AMD EPYC)."]}